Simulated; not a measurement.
{"formula": "EuCdBi2", "space_group": "I4/mmm", "property": "plasma frequency and Fermi velocity", "method": {"name": "r²SCAN+rVV10", "program": "The DFT code and BoltzTraP2 26.3.1", "known_error": "In our tests on 28 metals, its plasma frequencies missed the measured ones by 13% in the median and were mostly too high, most of all in the magnets Fe and FeSn, at 1.7 and 2.6 times the measured."}, "notes": ["BoltzTraP2 interpolated the bands from 330 irreducible k-points. The sums over the Fermi surface are at 300 K, without spin–orbit coupling. The plasma frequency is Drude's, unscreened. All electrons are taken to have one mean free path λ, which isn't calculated. Correlations that make electrons heavier are left out.", "These are the figures of the magnetic order that is given, and can change much with that order.", "The remaining notes are on the crystal's structure and ground state.", "r²SCAN can make the volume of a compound of divalent Eu 5% too small."], "caution": "Some of these results are doubtful; see the notes after them.", "structure": {"cell": {"a": 4.61, "c": 21.955}, "sites": [["Eu", "4e", 0, 0, 0.1155], ["Cd", "4d", 0, 0.5, 0.25], ["Bi", "4c", 0, 0.5, 0], ["Bi", "4e", 0, 0, 0.3417]], "relaxed_in": "r²SCAN+rVV10", "starting_structure": "a calculated one, made by putting other elements into a structure from the Materials Project or the Crystallography Open Database and relaxing it with the learned potential PET-OMat"}, "values": {"plasma_frequency_eV": 2.81, "rms_fermi_velocity_1e5_m_per_s": 4.01, "resistivity_times_mean_free_path_1e-16_ohm_m2": 33.0, "lowest_plasma_frequency_eV": 0.97, "highest_plasma_frequency_eV": 3.37, "resistivity_times_mean_free_path_along_best_axis_1e-16_ohm_m2": 24.6, "resistivity_times_mean_free_path_along_worst_axis_1e-16_ohm_m2": 103}, "ground_state": {"method": "r²SCAN+rVV10", "program": "dft", "energy_above_hull_meV_per_atom": 0, "magnetic_order": "antiferromagnetic"}, "notes_on_the_results": {"notes": ["The plasma frequency is 3.37 eV in the ab plane and 0.97 along c, with a root mean square of 2.81. On their own k-mesh, these sums have 0.55 states per eV and atom at the Fermi level.", "The resistivity times λ is 24.6 × 10⁻¹⁶ Ω m² in the ab plane and 103 along c, with a harmonic mean of 33.0.", "r²SCAN+rVV10 puts europium's filled 4f states too high, so the real crystal may be a semiconductor, with no Fermi surface.", "The remaining notes are on the crystal's structure and ground state.", "r²SCAN puts europium's filled 4f states too high, which often closes a gap. In that functional the crystal's electrons nearly fill whole bands, so the real one may well be a semiconductor.", "r²SCAN+rVV10 can choose the wrong magnetic order in a metal."]}, "run_times": {"this_property": ["r²SCAN+rVV10 single point with band energies, 7 runs (16 atoms, 256 k-points, spin-polarised): from 54 s (bands at 63 k-points) to 3.5 min (bands at 320 k-points) on 16 vCPUs (Intel Xeon), summing to 16 min.", "BoltzTraP2, band interpolation and Boltzmann transport, 4 runs (16 atoms, 36 bands): from 24 s (30 irreducible k-points) to 42 s (330 irreducible k-points) on 4 vCPUs (AMD EPYC), summing to 2.2 min.", "Together these used 4.5 vCPU-hours."]}}